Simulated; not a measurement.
{"formula": "YbMn6Ge6", "space_group": "Amm2", "property": "electric field gradients and quadrupole couplings", "method": {"name": "r²SCAN", "program": "dft", "known_error": "In our tests on 74 crystals, none a known magnet or with a U, 83 quadrupole couplings lay typically 10% from the measured ones, but small ones can be far off, and in four salts with nearly degenerate d orbitals Fe's Mössbauer splittings were mostly 1.6 to 3 times too large."}, "notes": ["The gradients are for atoms at rest. Vzz is the tensor's principal value of largest size. A coupling is the size of eQVzz/h, for the isotope's tabulated quadrupole moment Q (Stone, IAEA, INDC(NDS)-0833, 2021). A site's number counts its element's sites in the structure's order.", "Spin–orbit coupling is left out, which can move the gradients at and beside Yb. In our tests it moved some heavy elements' by next to nothing, and Bi's in Bi₂Se₃ by over half.", "The gradients are those of the magnetic state, whose order, uneven filling of the orbitals or slight distortion can give a site a gradient or an asymmetry that the structure's symmetry forbids. Where it makes a site's atoms differ, the largest is given. An NQR line leaves out the hyperfine field of that order, which would split it.", "The remaining notes are on the crystal's structure and ground state.", "r²SCAN binds trivalent Yb too weakly, by about 0.6 eV for each Yb atom beyond its usual error, and divalent YbCl₂ by 0.4, in our tests against measurement. It also puts Yb's filled 4f levels too high, which narrows the gap of a compound of divalent Yb or closes it.", "r²SCAN can give a metal moments that are too large, or that the real one lacks, and can choose the wrong order.", "r²SCAN's large moments on Mn made several metals' volumes over 5% too large in our tests."], "caution": "The crystal's structure or ground state is in some doubt; see the notes after the results.", "values": {"sites": {"Yb": {"Vzz_1e21_V_per_m2": null}, "Mn1": {"Vzz_1e21_V_per_m2": -3.46, "asymmetry": 0.71, "Vzz_axis": "along c", "isotope": "55Mn", "quadrupole_coupling_size_MHz": 27.6, "highest_NQR_line_MHz": 7.65}, "Mn2": {"Vzz_1e21_V_per_m2": -4.68, "asymmetry": 0.38, "Vzz_axis": "at 54° to its shortest bond (to Ge)", "isotope": "55Mn", "quadrupole_coupling_size_MHz": 37.3, "highest_NQR_line_MHz": 10.9}, "Ge1": {"Vzz_1e21_V_per_m2": -10.0, "asymmetry": 0.56, "isotope": "73Ge", "quadrupole_coupling_size_MHz": 47.4, "highest_NQR_line_MHz": 7.69}, "Ge2": {"Vzz_1e21_V_per_m2": -9.04, "asymmetry": 0.7, "isotope": "73Ge", "quadrupole_coupling_size_MHz": 42.8, "highest_NQR_line_MHz": 6.85}, "Ge3": {"Vzz_1e21_V_per_m2": -14.8, "asymmetry": 0.12, "isotope": "73Ge", "quadrupole_coupling_size_MHz": 70.3, "highest_NQR_line_MHz": 11.7}, "Ge4": {"Vzz_1e21_V_per_m2": -14.4, "asymmetry": 0.14, "isotope": "73Ge", "quadrupole_coupling_size_MHz": 68.2, "highest_NQR_line_MHz": 11.3}, "Ge5": {"Vzz_1e21_V_per_m2": -5.81, "asymmetry": 0.63, "isotope": "73Ge", "quadrupole_coupling_size_MHz": 27.5, "highest_NQR_line_MHz": 4.43}}}, "structure": {"cell": {"a": 8.126, "b": 5.386, "c": 9.246}, "sites": [["Yb", "2a", 0, 0, 0], ["Mn", "4c", 0.2587, 0, 0.4988], ["Mn", "8f", 0.248, 0.2492, 0.2505], ["Ge", "2a", 0, 0, 0.3359], ["Ge", "2a", 0, 0, 0.661], ["Ge", "2b", 0.5, 0, 0.3211], ["Ge", "2b", 0.5, 0, 0.6745], ["Ge", "4c", 0.3458, 0, 0.0053]], "relaxed_in": "r²SCAN", "starting_structure": "a calculated one from the Materials Project"}, "ground_state": {"method": "r²SCAN", "program": "dft", "energy_above_hull_meV_per_atom": 50, "magnetic_order": "antiferromagnetic"}, "notes_on_the_results": {"notes": ["In 10²¹ V/m², Vzz comes out as +2.57 (asymmetry 0.48) at Yb. That isn't given as a value, since the f shell may be partly filled, and this calculation can't be relied on for which of its orbitals are filled.", "By Löwdin's projections, Mn1's d orbitals hold 5.70 electrons, and dxy + dx²−y² − (dxz + dyz)/2 − dz² is −0.09, with z along the axis of Vzz; Mn2's d orbitals hold 5.76 electrons, and dxy + dx²−y² − (dxz + dyz)/2 − dz² is −0.18, with z along the axis of Vzz. These counts move charge from anions to cations, so they compare only between sites with like neighbours, and to about 0.03 electron. A positive imbalance makes Vzz more positive, but uneven p orbitals, which aren't counted, often outweigh it.", "At Ge1, Ge2, Ge3, Ge4 and Ge5, a coarser mesh of k-points may change the gradient by up to a quarter, or by 0.04 × 10²¹ V/m² where it is small.", "The remaining notes are on the crystal's structure and ground state.", "The crystal's structure is within 0.1 Å of space group Cmmm.", "The crystal's relaxation began in space group P6/mmm with 13 atoms in the primitive cell, and didn't keep that symmetry.", "Spin–orbit coupling takes the ground state's density of states at the Fermi level from 0.40 to 0.71 per eV per atom. So large a change may come from a sharp peak, and is then unreliable."]}, "run_times": {"this_property": ["r²SCAN single point with electric field gradients, 2 runs (26 atoms, spin-polarised): 7.0 min (144 k-points) and 9.9 min (240 k-points) on 16 vCPUs (AMD EPYC).", "r²SCAN single point (26 atoms, 300 k-points, spin-polarised): 11 min on 16 vCPUs (AMD EPYC).", "Together these used 7.4 vCPU-hours."]}}